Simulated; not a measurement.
{"formula": "SrAl2Se4", "space_group": "Cccm", "property": "band gap's change with temperature", "method": {"name": "the non-adiabatic theory of Allen, Heine and Cardona, with r²SCAN's electrons and harmonic phonons from displaced atoms in a supercell, and a learned potential's thermal expansion", "program": "VASP 6.6.1, with our DFT code for the Born charges, the electronic permittivity and the expansion's effect on the gap; UPET 0.3.1 for the learned potentials; phonopy 4.13.0 to test the phonons; and our own scripts for the force constants, the longest polar waves, Fröhlich's estimate and the expansion", "known_error": "In our tests on tetrahedral group IV, III–V and II–VI semiconductors, 12 slopes near 300 K were typically 12% off measurement, mostly too gentle, and 15 zero-point shifts 40% off (most against the values in Miglio et al., arXiv:2011.12765), mostly too large in size, but other crystals may err far more: in LiH the method missed nearly all of the gap's measured fall from 0 to 300 K."}, "notes": ["Each shift, and each change of the cell, is from the static crystal, whose atoms are at rest. A band edge's shift is positive upward in energy. The edges' wave vectors are the ground state's, and a real or warm crystal may order its valleys otherwise. Excitons, spin–orbit coupling and the phonons' anharmonicity are left out.", "The thermal expansion is by the quasi-harmonic approximation to first order, in the learned potential PET-OMAD, on a structure that the potential relaxed and DFT didn't. Its strains are put on the cell that is given, and DFT gives their effect on the gap.", "Such potentials' expansions are typically 10 to 20% off measurement, and sometimes far more, and they often err on which axis expands more.", "The phonons were calculated in one supercell, of 42 atoms and with one wave vector for its electrons, and interpolated to a mesh of 12×12×8, with a correction for longer polar waves.", "A broadening of the levels by 20 meV leaves the polar phonons' part of the slope unsure by about 20%, and usually too steep.", "The vibrations are calculated without rVV10, in the cell that was relaxed with it.", "Fröhlich's binding, αħω, is what the field of the polar phonons alone would give a carrier at its band edge, and is only for comparison. Its mass is the square of the mean of √m over directions and over the edge's bands, a polar phonon's energy from the edge.", "A band edge's k is in the reciprocal vectors of the cell that is given.", "The gap at 300 K is the ground state's gap plus the shift, so it has that gap's error.", "The remaining notes are on the crystal's structure and ground state.", "The gap in r²SCAN+rVV10 is typically 20 to 30% too narrow, by our tests."], "caution": "Some of these results are doubtful; see the notes after them.", "structure": {"cell": {"a": 6.204, "b": 10.927, "c": 10.959}, "sites": [["Sr", "4a", 0, 0, 0.25], ["Al", "8l", 0.001, 0.2591, 0], ["Se", "8k", 0.25, 0.25, 0.1672], ["Se", "8l", 0.2365, 0.9167, 0]], "relaxed_in": "r²SCAN+rVV10", "starting_structure": "a calculated one from the Materials Project"}, "values": {"slope_at_300_K_meV_per_K": -0.64, "zero_point_shift_meV": -140, "shift_at_300_K_meV": -272, "change_from_0_to_300_K_meV": -132, "band_gap_at_300_K_in_r²SCAN+rVV10_eV": 3.35, "by_vibrations_at_a_fixed_lattice": {"slope_at_300_K_meV_per_K": -0.64, "zero_point_shift_meV": -138, "shift_at_300_K_meV": -272}, "by_thermal_expansion": {"slope_at_300_K_meV_per_K": 0.0, "zero_point_shift_meV": -2, "shift_at_300_K_meV": 0}, "valence_edge_at_a_fixed_lattice": {"at": "the zone-boundary point k = (0, 0, 0.5)", "slope_at_300_K_meV_per_K": 0.39, "zero_point_shift_meV": 80, "shift_at_300_K_meV": 162}, "conduction_edge_at_a_fixed_lattice": {"at": "the zone-boundary point k = (0, 1, 0)", "slope_at_300_K_meV_per_K": -0.26, "zero_point_shift_meV": -58, "shift_at_300_K_meV": -110}, "frohlich_coupling": {"hole": 1.8, "electron": 1.5}, "frohlich_binding_meV": {"hole": 51, "electron": 41}, "frohlich_mass_m_e": {"hole": 0.89, "electron": 0.58}, "mean_electronic_permittivity": 5.0, "mean_static_permittivity": 8.6, "mean_polar_phonon_meV": 28, "mean_phonon_meV": 23, "rms_displacement_along_one_axis_pm": {"Al": {"0 K": 5.2, "300 K": 10.2}, "Se": {"0 K": 4.5, "300 K": 10.5}, "Sr": {"0 K": 4.8, "300 K": 12.0}}, "volume_change_in_a_learned_potential_percent": {"0 K": 0.48, "300 K": 1.67}, "axes_change_at_300_K_in_a_learned_potential_percent": {"a": 0.27, "b": 0.73, "c": 0.66}}, "ground_state": {"method": "r²SCAN+rVV10", "program": "our DFT code", "energy_above_hull_meV_per_atom": 0, "band_gap_eV": 3.63, "magnetic_order": "none"}, "notes_on_the_results": {"notes": ["A second learned potential, PET-MAD, gives its own expansion, likewise of a structure that it relaxed, which moves the gap by −3 meV at 0 K and −4 meV at 300 K, with a slope of −0.008 meV/K.", "Halving that mesh moves the shifts at 0 and 300 K by 23 and 5 meV, and the slope by 0.09 meV/K.", "Another valley lies close to the valence edge, and may shift differently.", "In VASP's runs for the vibrations, the gap between the wave vectors of the ground state's edges is 3.69 eV before any shift."]}, "run_times": {"this_property": ["Our DFT code, r²SCAN single point (14 atoms, 32 k-points): 9 s on 4 vCPUs (AMD EPYC).", "Our DFT code, r²SCAN DFPT permittivity and Born charges with their ground state (14 atoms, 32 k-points, further k-points of its own for the field's response): 18 s on 16 vCPUs (AMD EPYC).", "The learned potential PET-OMAD, relaxation, and quasi-harmonic phonons in supercells (14-atom unit cell): 2.7 min on 4 vCPUs (AMD EPYC).", "Our DFT code, r²SCAN+rVV10 single point, 7 runs (14 atoms, 108 k-points): 17 to 23 s each on 4 vCPUs (AMD EPYC), summing to 2.3 min.", "Our DFT code, r²SCAN+rVV10 single point with band energies, 7 runs (14 atoms, bands at 24 k-points): from 6 s (24 k-points) to 9 s (32 k-points) on 16 vCPUs (AMD EPYC), summing to 51 s.", "Our DFT code, r²SCAN+rVV10 single point with band energies, 6 runs (14 atoms, 32 k-points): from 11 s (bands at 7 k-points) to 16 s (bands at 11 k-points) on 4 vCPUs (AMD EPYC), summing to 82 s.", "The learned potential PET-MAD, relaxation, and quasi-harmonic phonons in supercells (14-atom unit cell): 2.5 min on 4 vCPUs (AMD EPYC)."]}}